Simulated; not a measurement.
{"formula": "BeSeO3", "space_group": "Pbca", "property": "refractive index and optical absorption", "method": {"name": "r²SCAN by independent particles, moved to HSE06's gap, without excitons, local fields, phonons or spin–orbit coupling", "program": "dft", "known_error": "In our tests on 54 crystals with direct gaps over 1.2 eV, it missed the refractive index measured below the gap by 3% on average, while Abbe numbers were about a quarter too high, and absorption near the edge was often only half the measured."}, "notes": ["Local fields, which are strong in a molecule or a molecular ion, would lower the index most along its bonds, and can halve the birefringence.", "The onsets share the error of HSE06's gap. In our tests on 19 crystals other than halides to which it gave over 6 eV, HSE06 missed the measured gap, mostly an edge of absorption, by 0.65 eV on average, and was usually too narrow.", "The remaining notes are on the crystal's structure and ground state.", "The gap in r²SCAN is typically 20 to 30% too narrow, by our tests."], "structure": {"cell": {"a": 6.825, "b": 6.922, "c": 10.215}, "sites": [["Be", "8c", 0.0888, 0.0808, 0.0862], ["Se", "8c", 0.0315, 0.1387, 0.3566], ["O", "8c", 0.0154, 0.7063, 0.3001], ["O", "8c", 0.02, 0.1373, 0.9353], ["O", "8c", 0.1827, 0.5427, 0.0964]], "relaxed_in": "r²SCAN", "starting_structure": "a guess, made by putting other elements into another crystal's structure, and relaxing or resizing it with learned potentials"}, "values": {"refractive_index_at_long_wavelengths": 1.79, "electronic_permittivity": 3.19, "refractive_index_at_589_nm": 1.81, "refractive_index_at_589_nm_by_polarisation": {"along a": 1.73, "along b": 1.82, "along c": 1.88}, "birefringence_at_long_wavelengths": 0.139, "birefringence_at_589_nm": 0.148, "abbe_number": 46, "onset_of_direct_absorption_at_1_per_μm_eV": 6.39, "onset_above_band_gap_eV": 0.21, "onset_of_direct_absorption_at_10_per_μm_eV": 6.62, "direct_absorption_at_589_nm_per_μm": 0, "efficiency_of_an_ideal_solar_cell_0.5_μm_thick_by_direct_absorption_percent": 0.0}, "ground_state": {"method": "r²SCAN", "program": "dft", "energy_above_hull_meV_per_atom": 0, "magnetic_order": "none"}, "notes_on_the_results": {"notes": ["Every transition is moved up by 1.20 eV, which makes the least direct gap 6.31 eV, as in HSE06. The band gap in HSE06 is 6.18 eV, and without phonons nothing is absorbed between the two.", "The transition across r²SCAN's least direct gap, at Γ, is forbidden or nearly so: its Kane energy 2|p|²/m is under 0.01 eV. The first transition at that point whose mean Kane energy is 1 eV or more lies 1.04 eV higher.", "Some polarisation reaches 1 per μm at 6.38 eV, and at 6.47 eV all of them do, a spread of 0.09 eV. By axis, it is first reached at 6.39 eV along a, 6.47 eV along b and 6.38 eV along c.", "Up to 13 eV, the mean ε₂, smoothed by 0.1 eV, has a peak of 5.0 at 8.2 eV."]}, "run_times": {"this_property": ["HSE06 single point with band energies (40 atoms, 18 k-points, bands at 8 k-points): 55 s on 16 vCPUs (Intel Xeon).", "r²SCAN single point with independent-particle optics (40 atoms, 36 k-points, 18-point k-mesh for the optics, 253 bands, k·p interpolation between the k-points): 3.1 min on 4 vCPUs (Intel Xeon).", "r²SCAN single point with independent-particle optics (40 atoms, 36 k-points, 1 k-point for the optics, 71 empty bands): 60 s on 4 vCPUs (Intel Xeon).", "Together these used 31 vCPU-minutes."]}}